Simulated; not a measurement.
{"formula": "C14H11N3S2", "space_group": "P-1", "property": "Bader charges", "method": {"name": "r²SCAN+rVV10, with Bader's analysis of the density", "program": "our DFT code", "known_error": "In our tests on over 100 crystals, our DFT code's and VASP's mean charges of an element differed by 0.01 e in the median, and by about 0.3 e at most, in perchlorates, where our DFT code's match a calculation with all the electrons."}, "notes": ["Sites are numbered by element in the order of the structure's list, and are given only where an element's atoms differ by 0.05 e or more.", "A Bader charge is not an oxidation state: in a salt it's usually smaller, and in an alloy it also counts how the atoms share the space.", "Our own script averages the atoms' charges, and gives any maximum of the density on a bond between two like atoms of a non-metal or metalloid to those atoms."], "caution": "The crystal's structure or ground state is in some doubt; see the notes after the results.", "structure": {"cell": {"a": 7.268, "b": 7.988, "c": 12.041, "alpha": 73.89, "beta": 79.1, "gamma": 64}, "sites": [["C", "2i", 0.0833, 0.3358, 0.307], ["C", "2i", 0.0909, 0.154, 0.335], ["C", "2i", 0.1248, 0.4192, 0.192], ["C", "2i", 0.1585, 0.8654, 0.2564], ["C", "2i", 0.1716, 0.3186, 0.1059], ["C", "2i", 0.176, 0.137, 0.1377], ["C", "2i", 0.2177, 0.991, 0.0741], ["C", "2i", 0.3074, 0.9068, 0.8902], ["C", "2i", 0.3222, 0.7182, 0.9211], ["C", "2i", 0.3466, 0.9863, 0.7713], ["C", "2i", 0.3737, 0.612, 0.8377], ["C", "2i", 0.3866, 0.2657, 0.5855], ["C", "2i", 0.3934, 0.8787, 0.6884], ["C", "2i", 0.4077, 0.6928, 0.7215], ["H", "2i", 0.0472, 0.414, 0.3742], ["H", "2i", 0.0612, 0.0794, 0.4215], ["H", "2i", 0.1206, 0.5619, 0.1721], ["H", "2i", 0.2045, 0.3761, 0.0156], ["H", "2i", 0.2755, 0.2532, 0.5423], ["H", "2i", 0.2958, 0.658, 1.0117], ["H", "2i", 0.3708, 0.4131, 0.5604], ["H", "2i", 0.3914, 0.4649, 0.8619], ["H", "2i", 0.4218, 0.9385, 0.598], ["H", "2i", 0.4503, 0.6085, 0.6566], ["H", "2i", 0.4562, 0.8257, 0.4399], ["N", "2i", 0.1379, 0.0603, 0.2496], ["N", "2i", 0.202, 0.8332, 0.1509], ["N", "2i", 0.2613, 0.0266, 0.9631], ["S", "2i", 0.1302, 0.7283, 0.3843], ["S", "2i", 0.3333, 0.218, 0.7402]], "relaxed_in": "r²SCAN+rVV10", "starting_structure": "a measured one from the Crystallography Open Database"}, "values": {"mean_charges_e": {"C": 0.19, "H": 0.08, "N": -1.29, "S": 0.12}, "charges_of_unlike_sites_e": {"C1": 0.03, "C2": 0.45, "C3": 0.0, "C4": 0.54, "C5": 0.04, "C6": 0.44, "C7": 1.22, "C8": 0.51, "C9": -0.05, "C10": -0.2, "C11": -0.03, "C12": -0.16, "C13": -0.02, "C14": -0.04, "H1": 0.11, "H2": 0.14, "H3": 0.15, "H4": 0.1, "H5": 0.05, "H6": 0.1, "H7": 0.06, "H8": 0.06, "H9": 0.04, "H10": 0.06, "H11": 0.04, "N1": -1.33, "N2": -1.22, "N3": -1.32, "S1": 0.06, "S2": 0.17}, "mean_basin_volumes_Å3": {"C": 9.8, "H": 6.2, "N": 13.9, "S": 26.9}}, "ground_state": {"method": "r²SCAN+rVV10", "program": "our DFT code", "energy_above_hull_meV_per_atom": 234, "magnetic_order": "none"}, "notes_on_the_results": {"notes": ["The remaining notes are on the crystal's structure and ground state.", "In our tests on crystals of molecules, so narrow a gap in r²SCAN+rVV10 was typically 25 to 40% narrower than HSE06's, which may itself be too narrow."]}, "run_times": {"this_property": ["Our DFT code, r²SCAN+rVV10 single point with Bader charges (60 atoms, 75 k-points): 27 s on 16 vCPUs (AMD EPYC)."]}}